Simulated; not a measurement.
{"formula": "Pd14CuSi", "space_group": "Amm2", "property": "relaxed structure and formation energy", "method": {"name": "r²SCAN", "program": "dft", "known_error": "On alloys and other crystals with few anions or none in our tests, it missed measured formation enthalpies by 0.05 eV per atom and volumes by 1.5% on average. Its competing phases and elements may have used any of our builds. Put on one zero, their energies agreed within 0.13 meV per atom in nine of ten, but about one magnetic run in fifty ended in another state."}, "notes": ["The hull is built from a list of measured and predicted phases of these elements, in the same method. Most of those were relaxed by a learned potential and then loosely by DFT, which in a few left the potential's cell as it was.", "In our tests the cohesive energies of 22 transition metals missed by 0.4 eV per atom on average, and a compound carries its elements' errors in proportion.", "The states at the Fermi level are averaged over about 0.1 eV.", "A label such as Pd1 counts that element's sites, in the structure's order.", "The formation energy is relative to fcc Pd (ferromagnetic in r²SCAN, unlike the real metal; the moments lower that metal by about 10 meV per Pd atom), fcc Cu and diamond Si.", "Our list of phases has no other structure of this formula, so none was compared."], "caution": "Some of these results are doubtful; see the notes after them.", "structure": {"cell": {"a": 8.867, "b": 5.728, "c": 9.226}, "sites": [["Pd", "2a", 0, 0, 0], ["Pd", "2a", 0, 0, 0.4947], ["Pd", "4c", 0.2458, 0, 0.6768], ["Pd", "4c", 0.2473, 0, 0.1875], ["Pd", "4d", 0, 0.2522, 0.2514], ["Pd", "4e", 0.5, 0.2487, 0.6495], ["Pd", "8f", 0.2751, 0.2618, 0.4306], ["Cu", "2b", 0.5, 0, 0.3896], ["Si", "2b", 0.5, 0, 0.8673]], "relaxed_in": "r²SCAN", "before_relaxation": {"source": "a guess, made by putting other elements into a known structure and scaling its cell", "space_group": "Amm2", "cell": {"a": 9.031, "b": 5.557, "c": 9.469}, "sites": [["Pd", "2a", 0, 0, 0], ["Pd", "2a", 0, 0, 0.4994], ["Pd", "4c", 0.2481, 0, 0.6701], ["Pd", "4c", 0.2512, 0, 0.1714], ["Pd", "4d", 0, 0.2491, 0.2502], ["Pd", "4e", 0.5, 0.2499, 0.5946], ["Pd", "8f", 0.2546, 0.2481, 0.4197], ["Cu", "2b", 0.5, 0, 0.3423], ["Si", "2b", 0.5, 0, 0.8427]]}}, "values": {"formation_energy_eV_per_atom": -0.115, "energy_above_hull_meV_per_atom": 55, "cohesive_energy_eV_per_atom": 4.24, "band_gap_eV": 0.0, "states_at_fermi_level_per_eV_per_atom": 1.12, "unenhanced_sommerfeld_coefficient_mJ_per_K2_per_mol_of_atoms": 2.63, "density_g_per_cm3": 11.21, "volume_Å3_per_atom": 14.64, "magnetic_order": "none", "dimensions_of_bonding": 3, "is_polar": true, "nearest_neighbours_Å": {"Pd–Si": 2.46, "Pd–Cu": 2.52, "Pd–Pd": 2.67}, "neighbours": {"Pd1 and Pd2": "12 Pd at 2.67 to 2.92 Å [anticuboctahedron]", "Pd3": "11 Pd at 2.68 to 2.87 Å and 1 Si at 2.86 Å [cuboctahedron]", "Pd4": "11 Pd at 2.69 to 2.87 Å and 1 Cu at 2.91 Å [cuboctahedron]", "Pd5": "12 Pd at 2.67 to 2.95 Å [anticuboctahedron]", "Pd6": "2 Si at 2.46 and 2.97 Å, 2 Cu at 2.64 and 2.79 Å and 8 Pd at 2.68 to 2.88 Å", "Pd7": "1 Si at 2.49 Å, 1 Cu at 2.52 Å and 10 Pd at 2.71 to 3.00 Å", "Cu": "10 Pd at 2.52 to 2.91 Å and 2 Si at 2.87 Å [distorted anticuboctahedron]", "Si": "10 Pd (6 at 2.46 to 2.49 and 4 at 2.86 to 2.97 Å) and 2 Cu at 2.87 Å [distorted anticuboctahedron]"}, "lowest_mixture_of_other_formulas": [{"formula": "Pd", "share_of_atoms": 0.531}, {"formula": "Pd9Si2", "space_group": "Pnma", "share_of_atoms": 0.344, "formation_energy_eV_per_atom": -0.451, "structure_is_from": "the Materials Project"}, {"formula": "PdCu", "space_group": "Pm-3m", "share_of_atoms": 0.125, "formation_energy_eV_per_atom": -0.124, "structure_is_from": "the Materials Project"}], "energy_above_that_mixture_meV_per_atom": 55}, "notes_on_the_results": {"notes": ["DFT reaches this structure both by itself and after a learned potential has taken the relaxation's first steps. No distortion of lower symmetry was looked for, except any that an order of spins or orbitals brings, so the crystal may be unstable against one.", "The crystal's relaxation moved far from the starting structure.", "No lower state came from starting with parallel or opposed spins. The first, coarse run had moments, which died in the relaxation."]}, "run_times": {"relaxation_and_ground_state": ["The learned potential PET-MAD, first guess at the structure, which DFT may not use (16 atoms): 14 s on 4 vCPUs (AMD EPYC).", "r²SCAN single point, 3 runs (16 atoms): from 43 s to 47 s (both of those: 48 k-points, spin-polarised) on 4 vCPUs (Intel Xeon), summing to 2.3 min.", "r²SCAN single point, 22 runs (16 atoms): from 13 s (144 k-points, spin-polarised, light settings) to 61 s (1,008 k-points) on 16 vCPUs, summing to 12 min.", "r²SCAN relaxation, 4 runs (16 atoms, spin-polarised): from 55 s (75 k-points, 8 steps) to 2.1 min (180 k-points, 7 steps) on 16 vCPUs (Intel Xeon), summing to 5.8 min.", "r²SCAN single point with band energies (16 atoms, 180 k-points, bands at 188 k-points): 56 s on 16 vCPUs (Intel Xeon).", "Together these used 5.3 vCPU-hours."]}}